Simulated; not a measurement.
{"formula": "Sr7CaPd2O12", "space_group": "R32", "property": "dielectric response", "method": {"name": "r²SCAN perturbation theory, at 0 K", "program": "dft", "known_error": "In our tests against measurements, in r²SCAN, electronic permittivities under 5, in transition metals' compounds, were typically 10% off (4 crystals), and static ones under 20 were 4% off (85, mostly measured at room temperature)."}, "notes": ["The indices and the reflectance, at normal incidence, hold well below the gap and above the vibrations, and the polarisability is by Clausius and Mossotti's relation. A single permittivity is a mean over directions, and the single index and the reflectance follow from the mean electronic permittivity. The principal indices are listed lowest first, and the birefringence is their spread.", "Tensors have x along a and y in the plane of a and b, and a Born tensor is that of the atom at its site's listed position, with a row for each direction of the field. An element's sites are numbered in the structure's order.", "The listed frequencies are harmonic, at Γ and transverse, with each degenerate set given once. Stability away from Γ wasn't calculated.", "The static permittivity is for a cell that keeps its shape, so it leaves out any part from a piezoelectric strain.", "The remaining notes are on the crystal's structure and ground state.", "In our tests on compounds of Rh, Ir, Pd, Pt or Au with oxygen or a halogen, the gap in r²SCAN was typically 30 to 50% narrower than HSE06's, which may itself be too wide."], "values": {"static_permittivity": 13.8, "electronic_permittivity": 4.52, "ionic_permittivity": 9.32, "refractive_index": 2.13, "principal_refractive_indices": [2.105, 2.105, 2.167], "birefringence": 0.062, "reflectance_below_the_gap": 0.13, "electronic_polarisability_Å3_per_formula_unit": 41.1, "static_permittivity_tensor": [[14.0, 0, 0], [0, 14.0, 0], [0, 0, 13.5]], "electronic_permittivity_tensor": [[4.43, 0, 0], [0, 4.43, 0], [0, 0, 4.7]], "born_charges_e": [{"site": "Sr1", "mean": 2.42, "tensor": [[1.61, 0, 0], [0, 1.61, 0], [0, 0, 4.03]]}, {"site": "Sr2", "mean": 2.61, "tensor": [[2.48, 0, 0], [0, 3.0, 0.56], [0, 0.44, 2.36]]}, {"site": "Sr3", "mean": 2.62, "tensor": [[2.61, 0, 0], [0, 2.93, 0.53], [0, 0.42, 2.33]]}, {"site": "Ca", "mean": 2.23, "tensor": [[1.47, 0, 0], [0, 1.47, 0], [0, 0, 3.76]]}, {"site": "Pd", "mean": 2.22, "tensor": [[2.1, 0.04, 0], [-0.04, 2.1, 0], [0, 0, 2.48]]}, {"site": "O1", "mean": -2.08, "tensor": [[-1.66, 0.42, -0.3], [0.28, -2.31, 0.63], [-0.28, 0.59, -2.26]]}, {"site": "O2", "mean": -2.06, "tensor": [[-1.81, 0.41, 0.44], [0.53, -2.16, -0.6], [0.43, -0.63, -2.2]]}], "infrared_active_frequencies_cm-1": [97, 114, 116, 117, 128, 137, 145, 158, 162, 169, 184, 189, 196, 223, 231, 263, 269, 290, 298, 326, 345, 351, 370, 387, 388, 410, 412, 451, 464, 503, 510, 523, 536], "permittivity_that_each_adds": [0.32, 0.31, 0.01, 0.0, 0.06, 0.85, 0.75, 0.32, 1.02, 0.11, 1.95, 0.32, 0.0, 0.03, 0.4, 0.0, 0.01, 0.52, 0.01, 0.11, 0.08, 0.0, 0.02, 0.01, 0.24, 0.27, 0.03, 0.47, 0.79, 0.02, 0.13, 0.14, 0.01], "other_optical_frequencies_cm-1": [110, 158, 192, 220, 306, 439, 480, 496, 551], "highest_polar_longitudinal_frequency_cm-1": 585}, "structure": {"cell": {"a": 9.721, "c": 11.686}, "sites": [["Sr", "3a", 0, 0, 0], ["Sr", "9d", 0.3686, 0, 0], ["Sr", "9e", 0.6336, 0, 0.5], ["Ca", "3b", 0, 0, 0.5], ["Pd", "6c", 0, 0, 0.2536], ["O", "18f", 0.0255, 0.1833, 0.1518], ["O", "18f", 0.0254, 0.8445, 0.643]], "relaxed_in": "r²SCAN", "starting_structure": "a guess, made by putting other elements into another crystal's structure, and relaxing or resizing it with learned potentials"}, "ground_state": {"method": "r²SCAN", "program": "dft", "energy_above_hull_meV_per_atom": 0, "magnetic_order": "none"}, "notes_on_the_results": {"notes": ["Of the 9.32 that the ions add to the mean permittivity, 1.95 comes from the vibration at 184 cm⁻¹ (kinetic energy 72% Sr and 13% O), 1.02 from that at 162 cm⁻¹ (51% Sr, 30% Pd and 18% O) and 0.85 from that at 137 cm⁻¹ (71% Sr and 18% Pd). The lowest vibration that adds 0.1 or more is at 97 cm⁻¹ (74% Sr and 14% O), and adds 0.32. The polar vibrations' mean frequency, weighted by what each adds and taken over inverse squares, is 178 cm⁻¹.", "The lowest optical vibration's kinetic energy is 74% Sr and 14% O, and the highest one's 100% O."]}, "run_times": {"this_property": ["r²SCAN DFPT Γ-point phonons, permittivity and Born charges with their ground state (22 atoms, 54 k-points, further k-points of its own for the field's response): 92 s on 16 vCPUs (AMD EPYC)."]}}